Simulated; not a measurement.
{"formula": "CaF2", "space_group": "P4_2/mnm", "property": "electronic permittivity and Born charges", "method": {"name": "HSE06 perturbation theory, with the ions held, on the structure from r²SCAN", "program": "dft", "known_error": "In our tests of HSE06 on 19 crystals without moments, the electronic permittivity was typically 2% from the measured one, and at worst 35% too low."}, "notes": ["The indices and the reflectance, at normal incidence, hold well below the gap and above the vibrations, and the polarisability is by Clausius and Mossotti's relation. A single permittivity is a mean over directions, and the single index and the reflectance follow from the mean electronic permittivity. The principal indices are listed lowest first, and the birefringence is their spread.", "Tensors have x along a and y in the plane of a and b, and a Born tensor is that of the atom at its site's listed position, with a row for each direction of the field.", "The structure's stability wasn't tested in HSE06.", "The remaining notes are on the crystal's structure and ground state.", "The gap of a halide in r²SCAN is typically 25 to 35% too narrow, by our tests."], "structure": {"cell": {"a": 5.165, "c": 3.561}, "sites": [["Ca", "2a", 0, 0, 0], ["F", "4f", 0.3075, 0.3075, 0]], "relaxed_in": "r²SCAN", "starting_structure": "a calculated one from the Open Quantum Materials Database"}, "values": {"electronic_permittivity": 1.96, "refractive_index": 1.4, "principal_refractive_indices": [1.389, 1.389, 1.417], "birefringence": 0.029, "reflectance_below_the_gap": 0.028, "electronic_polarisability_Å3_per_formula_unit": 2.74, "electronic_permittivity_tensor": [[1.93, 0, 0], [0, 1.93, 0], [0, 0, 2.01]], "born_charges_e": [{"site": "Ca", "mean": 2.3, "tensor": [[2.22, 0.11, 0], [0.11, 2.22, 0], [0, 0, 2.45]]}, {"site": "F", "mean": -1.15, "tensor": [[-1.11, -0.33, 0], [-0.33, -1.11, 0], [0, 0, -1.23]]}]}, "measured": ["Measured on CaF2 (Fm-3m): electronic permittivity 2.04.", "Measured on CaF2 (fluorite, Fm-3m): electronic permittivity 2.06 (at optical frequencies).", "Measured on CaF2 (fluorite, Fm-3m): refractive index 1.43 (at 1000 nm).", "Measured on CaF2 (fluorite, Fm-3m): refractive index 1.433 (at 589 nm).", "Measured on CaF2 (fluorspar, Fm-3m): refractive index 1.434 (at 589 nm).", "Measured on CaF2 (Fm-3m): size of the birefringence 0.0025 (evaporated film, from columnar microstructure, optic axis normal to film)."], "ground_state": {"method": "r²SCAN", "program": "dft", "energy_above_hull_meV_per_atom": 83, "magnetic_order": "none"}, "notes_on_the_results": {"notes": ["The remaining notes are on the crystal's structure and ground state.", "The crystal's relaxation began in space group Pnnm with 6 atoms in the primitive cell, and ended within 0.03 Å of the higher symmetry of space group P4_2/mnm.", "The crystal lies 83 meV per atom above another structure of this formula, a measured one (COD 2300449) in space group Fm-3m."]}, "run_times": {"this_property": ["HSE06 single point (6 atoms, 24 k-points): 7 s on 16 vCPUs (Intel Xeon).", "HSE06 DFPT permittivity and Born charges with their ground state (6 atoms, 24 k-points, further k-points of its own for the field's response): 18 s on 16 vCPUs (Intel Xeon).", "Together these used 6.7 vCPU-minutes."]}}